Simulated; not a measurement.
{"formula": "Y2NiMnO6", "space_group": "C2/m", "property": "magnetic ground state among collinear orders", "method": {"name": "r²SCAN+U (U = 2.4 eV on Ni and 1.7 eV on Mn)", "program": "dft", "known_error": "On oxides and halides with a U in our tests, it told rightly whether a magnet has a net moment or is an antiferromagnet in 158 of 184, missed measured ordered moments by 0.3 μB on average, and gave an order to 10 of 11 that really have none. Its competing phases and elements may have used any of our builds. Put on one zero, their energies agreed within 0.13 meV per atom in nine of ten, but about one magnetic run in fifty ended in another state."}, "notes": ["The moments are spins alone, and a site's is that within a sphere whose radius is about 0.4 of its atom's shortest bond.", "In our tests on oxides, the gap in r²SCAN with a U missed measured ones by 0.5 eV on average, and was about as often too wide as too narrow."], "caution": "Some of these results are doubtful; see the notes after them.", "values": {"magnetic_order": "ferromagnetic", "kind_of_order_is_decided_in_this_method": true, "net_moment_μB_per_formula_unit": 5.0, "magnetisation_T": 0.54, "site_moments_μB": {"Ni": 1.64, "Mn": 2.71}, "list_of_orders": [{"order": "parallel spins", "energy_meV_per_magnetic_atom": 0}, {"order": "spins opposed in none of the Mn–Ni pairs at 3.77 Å, half at 3.83 Å and none of the Ni–Ni pairs at 5.30 Å", "energy_meV_per_magnetic_atom": 9.6}, {"order": "spins opposed in none of the Mn–Ni pairs at 3.77 Å, all at 3.83 Å and none of the Ni–Ni pairs at 5.30 Å", "energy_meV_per_magnetic_atom": 21}, {"order": "Mn opposed to Ni (spins opposed in all of the Mn–Ni pairs at 3.77 Å, all at 3.83 Å and none of the Ni–Ni pairs at 5.30 Å)", "energy_meV_per_magnetic_atom": 68}]}, "measured": ["Measured on Y2NiMnO6 (P21/c): ordered moment 1.77 μB (for Ni, 10 K, neutron powder diffraction).", "Measured on Y2NiMnO6 (P21/c): ordered moment 3.12 μB (for Mn, 10 K, neutron powder diffraction).", "Measured on Y2NiMnO6 (P21/c): saturation moment per atom 0.485 μB (polycrystal, magnetisation at 5 K and 5 T).", "Measured on Y2MnNiO6 (P21/c): saturation moment per atom 0.497 μB (polycrystal, 5 K, magnetization up to 5 T)."], "structure": {"cell": {"a": 9.28, "b": 5.295, "c": 5.368, "beta": 124.45}, "sites": [["Y", "4i", 0.2493, 0, 0.7291], ["Ni", "2a", 0, 0, 0], ["Mn", "2d", 0, 0.5, 0.5], ["O", "4i", 0.2619, 0, 0.1553], ["O", "8j", 0.0618, 0.2545, 0.3211]], "relaxed_in": "r²SCAN+U (U = 2.4 eV on Ni and 1.7 eV on Mn)", "starting_structure": "a calculated one from the Alexandria database"}, "ground_state": {"method": "r²SCAN+U", "program": "dft", "energy_above_hull_meV_per_atom": 54}, "notes_on_the_results": {"notes": ["By their coarse meshes of k-points, the list's energies can be several meV off.", "The crystal lies 54 meV per atom above another structure of this formula, one from the Materials Project in space group P2_1/c.", "The pairs that O bridges at over 140° are Mn–O–Ni at 3.77 Å (152°) and 3.83 Å (147°).", "This is the lowest state found from 11 collinear starts. The list's distances and energies, per Ni or Mn atom, are from rougher runs with fewer k-points, on the structure relaxed from parallel spins. With the two compared states relaxed and with the full k-points, the best other state of short period (spins opposed in none of the Mn–Ni pairs at 3.77 Å, all at 3.83 Å and none of Ni–Ni at 5.30 Å) lies 19.8 meV per Ni or Mn atom higher. An order that turns over less often, as with two layers up and two down, or unevenly, as with one spin in four, lies closer to parallel spins, at +8.9 meV per Ni or Mn atom with the full k-points, but isn't counted as the best other state. The list leaves out further states, from +23 up."]}}